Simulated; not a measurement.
{"formula": "C38H28N2O8", "space_group": "P-1", "property": "relaxed structure and formation energy", "method": {"name": "r²SCAN+rVV10", "program": "dft", "known_error": "On molecular and organic crystals with hydrogen in our tests, none with a Hubbard U, it put 14 formation energies 0.1 eV per atom below their measured enthalpies, and made volumes 5% too small, on average. Its competing phases and elements may have used any of our builds. Put on one zero, their energies agreed within 0.13 meV per atom in nine of ten, but about one magnetic run in fifty ended in another state."}, "notes": ["The hull is built from a list of measured and predicted phases of these elements, in the same method. Most of those were relaxed by a learned potential and then loosely by DFT, which in a few left the potential's cell as it was.", "The formation energy leaves out zero-point energy, which matters with so much hydrogen.", "The cohesive energy is relative to free atoms, and not to free molecules.", "An organic compound can lie far above the hull and still keep, since its bonds change only over high barriers.", "The groups are judged by their atoms' distances, and leave out bonds to metals.", "A label such as C1 counts that element's sites, in the structure's order.", "The formation energy is relative to graphite, H₂ molecules, O₂ molecules and N₂ molecules.", "Our list of phases has no other structure of this formula, so none was compared.", "In a crystal of molecules, the gap in r²SCAN+rVV10 was typically 35 to 45% narrower than by G₀W₀ in our tests."], "values": {"formation_energy_eV_per_atom": -0.208, "energy_above_hull_meV_per_atom": 195, "cohesive_energy_eV_per_atom": 5.35, "band_gap_eV": 2.64, "gap_is_direct": true, "least_direct_gap_eV": 2.64, "density_g_per_cm3": 1.44, "volume_Å3_per_atom": 9.75, "magnetic_order": "none", "covalent_groups_of_non_metals_per_formula_unit": {"C14H10O4": 2, "C10H8N2": 1}, "dimensions_of_bonding": 0, "is_polar": false, "nearest_neighbours_Å": {"H–O": 1.02, "C–H": 1.08, "C–O": 1.22, "C–N": 1.34, "C–C": 1.38}, "neighbours": {"C1, C3, C6, C8, C9, C10, C12, C13, C17 and C19": "1 H at 1.08 Å and 2 C at 1.38 to 1.40 Å (C–C–C 119 to 122°)", "C2 and C5": "2 O at 1.22 to 1.33 Å (123° apart) and 1 C at 1.48 to 1.49 Å", "C4, C11, C14, C16 and C18": "3 C at 1.40 to 1.49 Å", "C7 and C15": "1 H at 1.08 to 1.09 Å, 1 N at 1.34 Å and 1 C at 1.38 Å (N–C–C 123°)", "H1, H3, H4, H5, H7, H8, H9, H10, H11, H12, H13 and H14": "1 C at 1.08 to 1.09 Å", "H2": "1 O at 1.02 Å, facing 1 O at 1.55 Å (O–H···O 175°)", "H6": "1 O at 1.03 Å, facing 1 N at 1.60 Å (O–H···N 174°)", "O1 and O2": "1 H at 1.02 to 1.03 Å and 1 C at 1.31 to 1.33 Å", "O3 and O4": "1 C at 1.22 to 1.24 Å", "N": "2 C at 1.34 Å (118° apart)"}, "lowest_mixture_of_other_formulas": [{"formula": "C", "share_of_atoms": 0.48}, {"formula": "H2O", "space_group": "R-3", "share_of_atoms": 0.237, "formation_energy_eV_per_atom": -1.067, "structure_is_from": "the Materials Project"}, {"formula": "NH3·H2O", "space_group": "Pbca", "share_of_atoms": 0.184, "formation_energy_eV_per_atom": -0.675}, {"formula": "CH4", "space_group": "I-43m", "share_of_atoms": 0.099, "formation_energy_eV_per_atom": -0.258, "structure_is_from": "the Materials Project"}], "energy_above_that_mixture_meV_per_atom": 195}, "structure": {"cell": {"a": 6.463, "b": 7.933, "c": 15.281, "alpha": 96.17, "beta": 101.5, "gamma": 102.23}, "sites": [["C", "2i", 0.0211, 0.1303, 0.1961], ["C", "2i", 0.0556, 0.4466, 0.193], ["C", "2i", 0.1008, 0.9892, 0.2206], ["C", "2i", 0.1404, 0.3017, 0.2291], ["C", "2i", 0.2338, 0.5665, 0.4439], ["C", "2i", 0.1897, 0.2735, 0.6512], ["C", "2i", 0.2205, 0.2697, 0.9911], ["C", "2i", 0.2473, 0.162, 0.5887], ["C", "2i", 0.3047, 0.0184, 0.2783], ["C", "2i", 0.2968, 0.1308, 0.0211], ["C", "2i", 0.3406, 0.3316, 0.2923], ["C", "2i", 0.3265, 0.4367, 0.6872], ["C", "2i", 0.4223, 0.1881, 0.3139], ["C", "2i", 0.4247, 0.6163, 0.4043], ["C", "2i", 0.4579, 0.3095, 0.8979], ["C", "2i", 0.476, 0.5071, 0.3369], ["C", "2i", 0.4367, 0.2194, 0.5601], ["C", "2i", 0.4603, 0.0761, 0.9863], ["C", "2i", 0.4571, 0.8285, 0.0762], ["H", "2i", 0.0088, 0.8568, 0.194], ["H", "2i", 0.0018, 0.6187, 0.547], ["H", "2i", 0.1345, 0.8903, 0.8507], ["H", "2i", 0.0382, 0.2344, 0.6719], ["H", "2i", 0.0907, 0.3114, 0.0163], ["H", "2i", 0.1882, 0.5045, 0.8904], ["H", "2i", 0.144, 0.033, 0.5614], ["H", "2i", 0.2262, 0.0669, 0.0709], ["H", "2i", 0.2828, 0.5229, 0.7367], ["H", "2i", 0.3706, 0.9085, 0.2958], ["H", "2i", 0.3296, 0.8595, 0.1067], ["H", "2i", 0.4218, 0.7889, 0.6388], ["H", "2i", 0.4804, 0.1387, 0.5084], ["H", "2i", 0.5198, 0.3826, 0.8488], ["O", "2i", 0.1189, 0.4054, 0.4189], ["O", "2i", 0.1328, 0.6085, 0.8675], ["O", "2i", 0.1507, 0.6008, 0.2139], ["O", "2i", 0.1901, 0.6721, 0.499], ["N", "2i", 0.2978, 0.3576, 0.93]], "relaxed_in": "r²SCAN+rVV10", "before_relaxation": {"source": "a measured one from the Crystallography Open Database", "space_group": "P-1", "cell": {"a": 6.498, "b": 8.002, "c": 16.208, "alpha": 99.45, "beta": 100.93, "gamma": 98.42}, "sites": [["C", "2i", 0.027, 0.1359, 0.1958], ["C", "2i", 0.0548, 0.4478, 0.1946], ["C", "2i", 0.1019, 0.9964, 0.2222], ["C", "2i", 0.137, 0.303, 0.2289], ["C", "2i", 0.2254, 0.5635, 0.4436], ["C", "2i", 0.2305, 0.2831, 0.655], ["C", "2i", 0.2306, 0.2831, 0.9882], ["C", "2i", 0.2781, 0.1768, 0.5886], ["C", "2i", 0.2908, 0.0234, 0.2814], ["C", "2i", 0.3073, 0.1479, 0.0191], ["C", "2i", 0.3252, 0.3314, 0.2922], ["C", "2i", 0.3618, 0.4401, 0.6923], ["C", "2i", 0.4011, 0.1881, 0.3156], ["C", "2i", 0.409, 0.6129, 0.4047], ["C", "2i", 0.4432, 0.2826, 0.8958], ["C", "2i", 0.4544, 0.5054, 0.3351], ["C", "2i", 0.4556, 0.2291, 0.5586], ["C", "2i", 0.4586, 0.0752, 0.9854], ["C", "2i", 0.4722, 0.8523, 0.0777], ["H", "2i", 0.0236, 0.8829, 0.1995], ["H", "2i", 0.027, 0.631, 0.538], ["H", "2i", 0.1026, 0.8829, 0.8459], ["H", "2i", 0.1065, 0.2486, 0.6755], ["H", "2i", 0.1251, 0.3303, 0.0128], ["H", "2i", 0.177, 0.499, 0.888], ["H", "2i", 0.189, 0.0682, 0.5637], ["H", "2i", 0.2546, 0.1053, 0.0639], ["H", "2i", 0.3253, 0.5124, 0.7379], ["H", "2i", 0.3456, 0.9279, 0.2989], ["H", "2i", 0.3655, 0.8955, 0.1032], ["H", "2i", 0.4678, 0.7955, 0.6438], ["H", "2i", 0.4872, 0.1564, 0.5118], ["H", "2i", 0.4957, 0.3301, 0.8521], ["O", "2i", 0.1108, 0.4163, 0.4184], ["O", "2i", 0.1226, 0.6029, 0.8652], ["O", "2i", 0.1395, 0.5961, 0.2164], ["O", "2i", 0.1906, 0.6749, 0.5025], ["N", "2i", 0.2952, 0.3502, 0.9267]]}}, "measured": ["Measured at 298 K: a = 6.498 Å, b = 8.002 Å, c = 16.208 Å, α = 99.45°, β = 100.93° and γ = 98.42° (Lee et al., Acta Crystallographica E, 2003; COD 2202457). The relaxed volume is 7.6% smaller. In the measured cell, the relaxed fractional coordinates put every atom but H within 0.26 Å of its measured place, and every H within 0.45 Å. A measured place of H is often rough, above all where it was found with X-rays, which hardly see H and put it too near the atom that it is bonded to."], "notes_on_the_results": {"notes": ["DFT reaches this structure both by itself and after a learned potential has taken the relaxation's first steps. No distortion of lower symmetry was looked for, except any that an order of spins or orbitals brings, so the crystal may be unstable against one.", "Its volume ends 8% smaller than in the measured structure from which it began. The calculation leaves out thermal and zero-point expansion.", "The strongest bonds, judged by their lengths, form separate C₁₄H₁₀O₄ and C₁₀H₈N₂ groups, and the shortest contact between those is H–O at 1.55 Å. That joins two of one kind of part, and not parts of different kinds. Between atoms other than H it is O–O at 2.57 Å.", "No moments survive from a start with parallel spins.", "The band gap is direct, at the zone-boundary point k = (0.5, 0, −0.5). Here k is in the reciprocal axes of the conventional cell."]}, "run_times": {"relaxation_and_ground_state": ["The learned potential PET-MAD, first guess at the structure, which DFT may not use (76 atoms): 55 s on 4 vCPUs (AMD EPYC).", "r²SCAN+rVV10 single point, 2 runs (76 atoms, 18 k-points, spin-polarised): 18 s each on 16 vCPUs (AMD EPYC).", "r²SCAN+rVV10 relaxation, 5 runs (76 atoms): from 9 s (12 k-points, 2 steps) to 46 s (18 k-points, 16 steps) on 16 vCPUs (AMD EPYC), summing to 1.9 min.", "r²SCAN+rVV10 single point with band energies, 3 runs (76 atoms, 18 k-points): from 22 s (bands at 74 k-points) to 32 s (bands at 30 k-points) on 16 vCPUs, summing to 84 s.", "Together these used 66 vCPU-minutes."]}}